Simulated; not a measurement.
{"formula": "Ba3Zr2S7", "space_group": "P4_2/mnm", "property": "relaxed structure and ground state", "method": {"name": "PBEsol", "program": "dft", "in_general": "The crystal is relaxed with density functional theory in a plane-wave PAW code, using PBEsol, a GGA functional, with spin. DFT starts from a learned potential's guess (PET-MAD or PET-OMat) where that lies near the starting structure, and from the starting structure too where the guess goes far. A few collinear magnetic orders are tried wherever a moment survives, and the relaxation keeps the starting symmetry unless such an order lowers it. All this is at 0 K, for perfectly ordered crystals, without zero-point energy, spin–orbit coupling, a Hubbard U or long-range dispersion forces."}, "values": {"volume_Å3_per_atom": 25.94, "density_g_per_cm3": 4.37, "formation_energy_eV_per_atom": -1.948, "band_gap_eV": 0.71, "least_direct_gap_eV": 0.82, "magnetic_order": "none"}, "structure": {"cell": {"a": 7.052, "c": 25.036}, "sites": [["Ba", "4f", 0.2451, 0.2451, 0], ["Ba", "8j", 0.2651, 0.2651, 0.1806], ["Zr", "8j", 0.2508, 0.2508, 0.4], ["S", "4e", 0, 0, 0.1129], ["S", "4e", 0, 0, 0.4188], ["S", "4g", 0.2038, 0.7962, 0], ["S", "8h", 0, 0.5, 0.0955], ["S", "8j", 0.2125, 0.2125, 0.3013]], "relaxed_in": "PBEsol", "starting_structure": "a measured one from the Crystallography Open Database", "before_relaxation": {"space_group": "P4_2/mnm", "cell": {"a": 7.057, "c": 25.371}, "sites": [["Ba", "4f", 0.2462, 0.2462, 0], ["Ba", "8j", 0.2605, 0.2605, 0.1815], ["Zr", "8j", 0.2503, 0.2503, 0.4002], ["S", "4e", 0, 0, 0.1089], ["S", "4e", 0, 0, 0.4159], ["S", "4g", 0.2141, 0.7859, 0], ["S", "8h", 0, 0.5, 0.0955], ["S", "8j", 0.2218, 0.2218, 0.302]]}}, "measured": ["Measured at 153 K: a = 7.057 Å and c = 25.371 Å (Hung et al., Acta Crystallographica C, 1997; COD 2006288). The relaxed volume is 1.5% smaller. In the measured cell, the relaxed fractional coordinates put every atom within 0.11 Å of its measured place."], "notes_on_the_results": {"notes": ["Relaxed Ba₃Zr₂S₇: space group P4_2/mnm, 48 atoms in the primitive cell, 25.94 Å³ per atom, 4.37 g/cm³", "Neighbours: Ba1 has 12 S at 3.18 to 3.90 Å [distorted BaS₁₂ cuboctahedron]. Ba2 has 9 S (7 at 3.07 to 3.42 and 2 at 3.93 Å). Zr has 6 S (3 at 2.50, 1 at 2.51 and 2 at 2.55 Å) [ZrS₆ octahedron]. S1 and S3 have 2 Zr at 2.51 to 2.55 Å (160 to 165° apart) and 4 Ba (2 at 3.14 to 3.18 and 2 at 3.74 to 3.90 Å). S2 and S4 have 2 Zr at 2.50 to 2.55 Å (159 to 175° apart) and 4 Ba at 3.25 to 3.45 Å. S5 has 1 Zr at 2.50 Å and 5 Ba (1 at 3.07, 2 at 3.19 and 2 at 3.93 Å). The shortest Ba–Zr distance is 3.98 Å.", "Formation energy: −1.948 eV per atom, from bcc Ba (space group Im-3m), hcp Zr (space group P6_3/mmc) and orthorhombic S₈ (space group Fddd).", "Magnetism: no moments survive from a start with parallel spins.", "Band gap (PBEsol): 0.71 eV, indirect, from M to Γ. The least direct gap is 0.82 eV, at Γ."]}, "run_times": {"this_calculation": ["The learned potential PET-MAD, first guess at the structure, which DFT may not use (48 atoms): 22 s on 4 vCPUs (AMD EPYC).", "PBEsol single point, 3 runs (48 atoms): from 10 s (32 k-points) to 39 s (64 k-points) on 16 vCPUs, summing to 75 s.", "PBEsol relaxation (48 atoms, 16 k-points, 6 steps): 26 s on 16 vCPUs (Intel Xeon).", "PBEsol single point with band energies, 2 runs (48 atoms, 32 k-points): 19 s (bands at 6 k-points) and 45 s (bands at 24 k-points) on 16 vCPUs.", "Together these used 45 vCPU-minutes."]}}